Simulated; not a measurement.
{"formula": "C16H14I2N2", "space_group": "P2_1/c", "property": "orbital make-up of the electronic states", "method": {"name": "r²SCAN+rVV10, with Löwdin's projections of the states", "program": "our DFT code", "known_error": "In our tests on 61 crystals, our DFT code and VASP agreed within 0.05 eV on a centre and 1 point on a share nine times in ten, but another choice of orbitals often changes a share by 10 to 60% of itself, and typically moves a centre by 0.1 eV, or by 0.3 for an early metal's d and 0.7 for a metal's p."}, "notes": ["Our DFT code projects the states on free atoms' orbitals, made orthogonal by Löwdin's method, and our own script averages over energy, so counts and shares are approximate.", "A shell's centre is the mean energy of the middle 80% of its filled states, over all its element's atoms, and its marks are the means around their 10% and 90% points. Its count includes its share of the bonds, so a formally empty shell has one too.", "What a shell has below the lowest energy that is counted, as in the 2s bands of N, O and F, is left out, so its count can be short.", "Energies are from the valence-band top, and states are counted down to −12 eV. A shell may have gaps between its marks, so its centre is a mean and needn't be a level. Weight in a distant band can pull a mark far out, and the centre too.", "The shares of the highest filled and the lowest empty state are means over any states that are degenerate with them. Those within 0.3 eV can differ, since a flatter band nearby can outweigh that state.", "The rest of the states lies in shells that aren't named, such as most elements' outer s, or in no orbital, as between the atoms.", "These states are calculated without spin–orbit coupling, which would split I 5p.", "The remaining notes are on the crystal's structure and ground state.", "In a crystal of molecules, the gap in r²SCAN+rVV10 was typically 35 to 45% narrower than by G₀W₀ in our tests."], "structure": {"cell": {"a": 12.008, "b": 4.559, "c": 14.465, "beta": 94.99}, "sites": [["C", "4e", 0.0513, 0.0738, 0.0255], ["C", "4e", 0.175, 0.7379, 0.6093], ["C", "4e", 0.2641, 0.5433, 0.1221], ["C", "4e", 0.2935, 0.0949, 0.7074], ["C", "4e", 0.3233, 0.0337, 0.5464], ["C", "4e", 0.3778, 0.1946, 0.2158], ["C", "4e", 0.4089, 0.2368, 0.555], ["C", "4e", 0.4361, 0.1259, 0.1398], ["H", "4e", 0.0304, 0.1482, 0.0943], ["H", "4e", 0.073, 0.2669, 0.9856], ["H", "4e", 0.1352, 0.6721, 0.6716], ["H", "4e", 0.3003, -0.0731, 0.4806], ["H", "4e", 0.398, 0.0832, 0.2813], ["H", "4e", 0.4542, 0.2119, -0.0045], ["H", "4e", 0.5022, 0.536, 0.6476], ["N", "4e", 0.1437, 0.6294, 0.5302], ["I", "4e", 0.2197, 0.5143, 0.3304]], "relaxed_in": "r²SCAN+rVV10", "starting_structure": "a measured one from the Crystallography Open Database"}, "values": {"filled_shells": {"C 2p": {"electrons_per_atom": 2.8, "centre_eV": -4.7, "lower_mark_eV": -9.2, "upper_mark_eV": -1.0}, "H 1s": {"electrons_per_atom": 0.7, "centre_eV": -5.49, "lower_mark_eV": -9.6, "upper_mark_eV": -2.1}, "N 2p": {"electrons_per_atom": 3.5, "centre_eV": -3.07, "lower_mark_eV": -8.1, "upper_mark_eV": -0.4}, "I 5p": {"electrons_per_atom": 4.9, "centre_eV": -1.32, "lower_mark_eV": -4.0, "upper_mark_eV": -0.2}}, "shares_within_0.3_eV_of_the_valence_band_top_percent": {"I 5p": 44, "C 2p": 40, "N 2p": 12, "H 1s": 2, "the rest": 2}, "shares_within_0.3_eV_of_the_conduction_band_bottom_percent": {"C 2p": 70, "N 2p": 22, "H 1s": 1, "I 5p": 1, "the rest": 5}, "shares_of_the_highest_filled_state_percent": {"C 2p": 56, "I 5p": 23, "N 2p": 18, "H 1s": 2, "the rest": 1}, "shares_of_the_lowest_empty_state_percent": {"C 2p": 71, "N 2p": 21, "H 1s": 2, "the rest": 6}}, "ground_state": {"method": "r²SCAN+rVV10", "program": "our DFT code", "energy_above_hull_meV_per_atom": 288, "magnetic_order": "none"}, "run_times": {"this_property": ["Our DFT code, r²SCAN+rVV10 single point with density of states (68 atoms, 54 k-points, 240-point k-mesh for the density of states): 82 s on 16 vCPUs (AMD EPYC)."]}}